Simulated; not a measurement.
{"formula": "Fe5O4F8", "space_group": "Cmmm", "property": "orbital make-up of the electronic states", "method": {"name": "r²SCAN+U (U = 2.5 eV on Fe), with Löwdin's projections of the states", "program": "our DFT code", "known_error": "In our tests on eleven compounds of Cr to Ni, VASP's U, which acts on other orbitals than our DFT code's, gave the d states 1 to 9 points more of the valence edge, in one made the lowest empty state another band's, and moved the d states' centre up by up to 0.4 eV and the anion's p down by up to 0.6 in the five where those were compared, while another choice of orbitals often changes a share by 10 to 60% of itself."}, "notes": ["Our DFT code projects the states on free atoms' orbitals, made orthogonal by Löwdin's method, and our own script averages over energy, so counts and shares are approximate.", "A shell's centre is the mean energy of the middle 80% of its filled states, over all its element's atoms, and its marks are the means around their 10% and 90% points. Its count includes its share of the bonds, so a formally empty shell has one too.", "What a shell has below the lowest energy that is counted, as in the 2s bands of N, O and F, is left out, so its count can be short.", "Energies are from the valence-band top, and states are counted down to −12 eV. A shell may have gaps between its marks, so its centre is a mean and needn't be a level. Weight in a distant band can pull a mark far out, and the centre too.", "The U lowers the filled states of the shell that it acts on and raises the empty ones, so these figures depend on its size.", "The shares of the highest filled and the lowest empty state are means over any states that are degenerate with them. Those within 0.3 eV can differ, since a flatter band nearby can outweigh that state.", "The rest of the states lies in shells that aren't named, such as most elements' outer s, or in no orbital, as between the atoms. Most metals' empty p shells aren't projected on, so their neighbours' counts and shares take in part of that weight.", "The remaining notes are on the crystal's structure and ground state.", "In our tests on five chlorides and bromides, the gap in r²SCAN with a U was up to 1.5 eV too narrow. We have tested no fluoride, whose gap may be several eV too narrow.", "r²SCAN+U can choose the wrong magnetic order, or give one to a crystal that really has none."], "caution": "The crystal's structure or ground state is in some doubt; see the notes after the results.", "structure": {"cell": {"a": 6.369, "b": 6.869, "c": 8.789}, "sites": [["Fe", "2a", 0, 0, 0], ["Fe", "4k", 0, 0, 0.327], ["Fe", "4l", 0, 0.5, 0.1804], ["O", "8o", 0.1958, 0, 0.156], ["F", "4h", 0.194, 0, 0.5], ["F", "4i", 0, 0.3091, 0], ["F", "8n", 0, 0.2889, 0.322]], "relaxed_in": "r²SCAN+U (U = 2.5 eV on Fe)", "starting_structure": "a calculated one from the Materials Project"}, "values": {"filled_shells": {"Fe 3d": {"electrons_per_atom": 5.6, "centre_eV": -5.59, "lower_mark_eV": -7.1, "upper_mark_eV": -1.8}, "O 2p": {"electrons_per_atom": 5.1, "centre_eV": -2.27, "lower_mark_eV": -5.8, "upper_mark_eV": -0.5}, "F 2p": {"electrons_per_atom": 5.7, "centre_eV": -3.41, "lower_mark_eV": -5.8, "upper_mark_eV": -1.7}}, "shares_within_0.3_eV_of_the_valence_band_top_percent": {"O 2p": 53, "Fe 3d": 25, "F 2p": 18, "the rest": 4}, "shares_within_0.3_eV_of_the_conduction_band_bottom_percent": {"O 2p": 53, "Fe 3d": 38, "F 2p": 4, "the rest": 5}, "shares_of_the_highest_filled_state_percent": {"O 2p": 58, "Fe 3d": 22, "F 2p": 16, "the rest": 4}, "shares_of_the_lowest_empty_state_percent": {"O 2p": 52, "Fe 3d": 40, "F 2p": 1, "the rest": 7}, "other_spins_edge_below_the_valence_band_top_eV": 0.06, "other_spins_edge_above_the_conduction_band_bottom_eV": 1.3, "top_and_bottom_have_opposite_spins": true}, "ground_state": {"method": "r²SCAN+U", "program": "our DFT code", "energy_above_hull_meV_per_atom": 63, "magnetic_order": "ferrimagnetic", "kind_of_order_is_decided_in_this_method": false}, "notes_on_the_results": {"notes": ["The remaining notes are on the crystal's structure and ground state.", "Learned potentials relaxed some other structures of this formula and put them higher, and DFT didn't calculate them, so one may still be lower.", "The magnetic order is undecided, since the lowest states are too close to rank with confidence.", "The gap depends on the order: in r²SCAN+U and on the same k-points, another state, with opposed spins and no net moment, has a gap that is 0.10 eV wider.", "The electrons with a U may settle in several states, and this is the lowest that a search found in this cell."]}, "run_times": {"this_property": ["Our DFT code, r²SCAN+U single point with density of states (17 atoms, 108 k-points, 1,008-point k-mesh for the density of states, spin-polarised): 43 s on 16 vCPUs (AMD EPYC)."]}}